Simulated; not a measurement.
{"formula": "Zn2(SO3)(SO4)", "space_group": "P-1", "property": "relaxed structure and formation energy", "method": {"name": "r²SCAN", "program": "dft", "known_error": "On oxides and halides in our tests, it missed measured formation enthalpies by 0.07 eV per atom and volumes by 1% on average. Its competing phases and elements may have used any of our builds. Put on one zero, their energies agreed within 0.13 meV per atom in nine of ten, but about one magnetic run in fifty ended in another state."}, "notes": ["A learned potential took the relaxation's first steps, and DFT finished it. No distortion of lower symmetry was looked for, except any that an order of spins or orbitals brings, so the crystal may be unstable against one.", "The hull is built from a list of measured and predicted phases of these elements, in the same method. Most of those were relaxed by a learned potential and then loosely by DFT, which in a few left the potential's cell as it was.", "A label such as Zn1 counts that element's sites, in the structure's order.", "The formation energy is relative to hcp Zn, orthorhombic S₈ and O₂ molecules.", "Our list of phases has no other structure of this formula, so none was compared.", "The gap in r²SCAN is typically 20 to 30% too narrow, by our tests."], "values": {"formation_energy_eV_per_atom": -1.442, "energy_above_hull_meV_per_atom": 99, "cohesive_energy_eV_per_atom": 4.05, "band_gap_eV": 4.11, "gap_is_direct": false, "least_direct_gap_eV": 4.22, "density_g_per_cm3": 3.73, "volume_Å3_per_atom": 12.4, "magnetic_order": "none", "dimensions_of_bonding": 3, "is_polar": false, "nearest_neighbours_Å": {"S–O": 1.43, "Zn–O": 1.96}, "neighbours": {"Zn1 and Zn2": "5 O at 1.96 to 2.19 Å", "S1": "3 O (1 at 1.51, 1 at 1.57 and 1 at 1.58 Å)", "S2": "4 O at 1.43 to 1.53 Å", "O1, O2, O3 and O7": "1 S at 1.51 to 1.58 Å and 2 Zn at 2.01 to 2.19 Å", "O4 and O6": "1 S at 1.47 to 1.51 Å and 1 Zn at 1.96 to 2.02 Å (S–O–Zn 122 to 127°)", "O5": "1 S at 1.43 Å"}, "shortest_distances_of_other_pairs_Å": {"Zn–Zn": 3.07}, "lowest_mixture_of_other_formulas": [{"formula": "ZnSO4", "space_group": "Cmcm", "share_of_atoms": 0.955, "formation_energy_eV_per_atom": -1.568, "structure_is_by_analogy": true}, {"formula": "ZnS", "space_group": "F-43m", "share_of_atoms": 0.045, "formation_energy_eV_per_atom": -0.982, "structure_is_from": "the Materials Project"}], "energy_above_that_mixture_meV_per_atom": 99}, "structure": {"cell": {"a": 5.606, "b": 5.762, "c": 9.116, "alpha": 75.12, "beta": 73.52, "gamma": 84.88}, "sites": [["Zn", "2i", 0.1187, 0.2476, 0.016], ["Zn", "2i", 0.2245, 0.1015, 0.534], ["S", "2i", 0.0064, 0.5241, 0.6906], ["S", "2i", 0.4826, 0.9539, 0.8113], ["O", "2i", 0.0268, 0.796, 0.5985], ["O", "2i", 0.0813, 0.5339, 0.8433], ["O", "2i", 0.2098, 0.9787, 0.9001], ["O", "2i", 0.2267, 0.3972, 0.6024], ["O", "2i", 0.387, 0.832, 0.2092], ["O", "2i", 0.408, 0.2626, 0.1034], ["O", "2i", 0.4747, 0.9124, 0.6554]], "relaxed_in": "r²SCAN", "before_relaxation": {"source": "a calculated one from the Alexandria database", "space_group": "P-1", "cell": {"a": 5.784, "b": 5.808, "c": 9.243, "alpha": 75.23, "beta": 73.14, "gamma": 84.81}, "sites": [["Zn", "2i", 0.1258, 0.2503, 0.0143], ["Zn", "2i", 0.2261, 0.0989, 0.5323], ["S", "2i", 0.0034, 0.5245, 0.691], ["S", "2i", 0.4804, 0.961, 0.8103], ["O", "2i", 0.0232, 0.7961, 0.599], ["O", "2i", 0.0751, 0.5366, 0.8434], ["O", "2i", 0.2131, 0.9796, 0.9015], ["O", "2i", 0.2198, 0.3973, 0.6039], ["O", "2i", 0.3973, 0.8216, 0.2124], ["O", "2i", 0.4074, 0.2533, 0.1074], ["O", "2i", 0.472, 0.9155, 0.6558]]}}, "notes_on_the_results": {"notes": ["Through its 5 O, each Zn shares edges with 2 Zn, and corners with 5 S. Through its 3 O, S1 shares corners with 5 Zn. Through its 4 O, S2 shares corners with 5 Zn.", "The ZnSO₄ in the mixture lies 2 meV per atom below a measured form, which is in space group Pnma (COD 9009831).", "No moments survive from a start with parallel spins.", "The band gap is indirect, from the zone-boundary point k = (0.5, 0, 0) to Γ. The least direct gap lies at Γ. Here k is in the reciprocal axes of the conventional cell."]}, "run_times": {"relaxation_and_ground_state": ["The learned potential PET-MAD, first guess at the structure, which DFT may not use (22 atoms): 12 s on 4 vCPUs (AMD EPYC).", "r²SCAN single point, 2 runs (22 atoms): 9 s (40 k-points, spin-polarised) and 15 s (168 k-points) on 16 vCPUs (AMD EPYC).", "r²SCAN relaxation (22 atoms, 40 k-points, 7 steps): 13 s on 16 vCPUs (AMD EPYC).", "r²SCAN single point with band energies, 2 runs (22 atoms, 40 k-points): 8 s (bands at 37 k-points) and 16 s (bands at 153 k-points) on 16 vCPUs (AMD EPYC).", "Together these used 17 vCPU-minutes."]}}